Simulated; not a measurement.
{"formula": "MgZn3Ga", "space_group": "P2_1/m", "property": "relaxed structure and formation energy", "method": {"name": "r²SCAN", "program": "dft", "known_error": "On alloys and other crystals with few anions or none in our tests, it missed measured formation enthalpies by 0.05 eV per atom and volumes by 1.5% on average. Its competing phases and elements may have used any of our builds. Put on one zero, their energies agreed within 0.13 meV per atom in nine of ten, but about one magnetic run in fifty ended in another state."}, "notes": ["DFT took every step of the relaxation. No distortion of lower symmetry was looked for, except any that an order of spins or orbitals brings, so the crystal may be unstable against one.", "The hull is built from a list of measured and predicted phases of these elements, in the same method. Most of those were relaxed by a learned potential and then loosely by DFT, which in a few left the potential's cell as it was.", "The states at the Fermi level are averaged over about 0.1 eV.", "A label such as Zn1 counts that element's sites, in the structure's order.", "The formation energy is relative to hcp Mg, hcp Zn and α-Ga.", "Our list of phases has no other structure of this formula, so none was compared."], "caution": "Some of these results are doubtful; see the notes after them.", "values": {"formation_energy_eV_per_atom": -0.032, "energy_above_hull_meV_per_atom": 70, "cohesive_energy_eV_per_atom": 1.83, "band_gap_eV": 0.0, "states_at_fermi_level_per_eV_per_atom": 0.22, "unenhanced_sommerfeld_coefficient_mJ_per_K2_per_mol_of_atoms": 0.52, "density_g_per_cm3": 5.75, "volume_Å3_per_atom": 16.77, "magnetic_order": "none", "dimensions_of_bonding": 3, "is_polar": false, "nearest_neighbours_Å": {"Zn–Zn": 2.5, "Zn–Ga": 2.56, "Mg–Zn": 2.8}, "neighbours": {"Mg": "8 Zn at 2.80 to 3.10 Å, 2 Ga at 2.93 Å and 2 Mg at 3.41 Å", "Zn1": "6 Zn (2 at 2.57, 2 at 2.61 and 2 at 2.87 Å), 1 Ga at 2.59 Å and 4 Mg (1 at 2.80, 1 at 2.81 and 2 at 2.89 Å)", "Zn2": "5 Zn (4 at 2.50 to 2.61 and 1 at 3.21 Å), 3 Ga (1 at 2.56, 1 at 2.69 and 1 at 3.03 Å) and 2 Mg at 2.96 and 3.10 Å", "Ga": "7 Zn (5 at 2.56 to 2.69 and 2 at 3.03 Å) and 2 Mg at 2.93 Å"}, "shortest_distances_of_other_pairs_Å": {"Ga–Ga": 3.41}, "lowest_mixture_of_other_formulas": [{"formula": "Mg2Zn11", "space_group": "Pm-3", "share_of_atoms": 0.669, "formation_energy_eV_per_atom": -0.084, "structure_is_from": "the Materials Project"}, {"formula": "Mg2Ga5", "space_group": "I4/mmm", "share_of_atoms": 0.28, "formation_energy_eV_per_atom": -0.137, "structure_is_from": "the Materials Project"}, {"formula": "MgZn2", "space_group": "P6_3/mmc", "share_of_atoms": 0.051, "formation_energy_eV_per_atom": -0.165, "structure_is_from": "the Materials Project"}], "energy_above_that_mixture_meV_per_atom": 70, "lower_form_from_a_second_start": {"space_group": "P2_1/m", "cell": {"a": 5.152, "b": 5.296, "c": 6.475, "beta": 69.48}, "sites": [["Mg", "2e", 0.1889, 0.25, 0.3273], ["Zn", "2e", 0.6037, 0.25, 0.5243], ["Zn", "4f", 0.2461, 0.0027, 0.8343], ["Ga", "2e", 0.794, 0.25, 0.8243]]}}, "structure": {"cell": {"a": 5.067, "b": 5.026, "c": 6.605, "beta": 85.38}, "sites": [["Mg", "2e", 0.143, 0.25, 0.3556], ["Zn", "2e", 0.6236, 0.25, 0.5383], ["Zn", "4f", 0.3243, 0.0017, 0.8082], ["Ga", "2e", 0.8559, 0.25, 0.8738]], "relaxed_in": "r²SCAN", "before_relaxation": {"source": "a calculated one from the Alexandria database", "space_group": "P2_1/m", "cell": {"a": 5.323, "b": 5.253, "c": 6.177, "beta": 91.94}, "sites": [["Mg", "2e", 0.1319, 0.25, 0.3627], ["Zn", "2e", 0.6323, 0.25, 0.5436], ["Zn", "4f", 0.353, 0.0022, 0.8199], ["Ga", "2e", 0.9153, 0.25, 0.8924]]}}, "notes_on_the_results": {"notes": ["Started from a learned potential's guess instead, DFT relaxes the crystal into another form, with space group P2_1/m and 16.55 Å³ per atom, which is 18 meV per atom lower, and which the energy above the hull doesn't count.", "Neighbours in that form: Mg has 3 Ga (2 at 2.81 and 1 at 3.15 Å) and 10 Zn at 2.83 to 3.37 Å. Zn1 has 1 Ga at 2.46 Å, 6 Zn (2 at 2.55, 2 at 2.56 and 2 at 2.91 Å) and 4 Mg (1 at 2.83, 1 at 2.85 and 2 at 3.13 Å). Zn2 has 3 Ga (1 at 2.53, 1 at 2.69 and 1 at 3.09 Å), 5 Zn at 2.55 to 2.69 Å and 3 Mg (1 at 3.04, 1 at 3.09 and 1 at 3.37 Å). Ga has 7 Zn (5 at 2.46 to 2.69 and 2 at 3.09 Å) and 3 Mg (2 at 2.81 and 1 at 3.15 Å). The shortest Mg–Mg distance is 3.57 Å.", "The other values and the later notes are of the crystal, and not of that form.", "No lower state came from starting with parallel spins."]}, "run_times": {"relaxation_and_ground_state": ["The learned potential PET-MAD, first guess at the structure, which DFT may not use (10 atoms): 12 s on 4 vCPUs (AMD EPYC).", "r²SCAN single point, 4 runs (10 atoms): from 13 s (200 k-points, light settings) to 19 s (54 k-points, spin-polarised) on 4 vCPUs (AMD EPYC), summing to 63 s.", "r²SCAN single point, 6 runs (10 atoms): from 8 s (192 k-points, spin-polarised, light settings) to 13 s (528 k-points) on 16 vCPUs (AMD EPYC), summing to 58 s.", "r²SCAN relaxation, 7 runs (10 atoms): from 9 s (252 k-points, 2 steps) to 37 s (240 k-points, 16 steps) on 16 vCPUs (AMD EPYC), summing to 2.6 min.", "r²SCAN single point with band energies (10 atoms, 294 k-points, bands at 391 k-points): 19 s on 16 vCPUs (AMD EPYC).", "Together these used 68 vCPU-minutes."]}}